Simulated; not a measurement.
{"formula": "Zr5FeSn3", "space_group": "P6_3/mcm", "property": "electric field gradients and quadrupole couplings", "method": {"name": "r²SCAN", "program": "dft", "known_error": "In our tests on 74 crystals, none a known magnet or with a U, 83 quadrupole couplings lay typically 10% from the measured ones, but small ones can be far off, and in four salts with nearly degenerate d orbitals Fe's Mössbauer splittings were mostly 1.6 to 3 times too large."}, "notes": ["The gradients are for atoms at rest. Vzz is the tensor's principal value of largest size. A coupling is the size of eQVzz/h, for the isotope's tabulated quadrupole moment Q (Stone, IAEA, INDC(NDS)-0833, 2021). A site's number counts its element's sites in the structure's order.", "Spin–orbit coupling is left out, which can move the gradients at and beside Sn. In our tests it moved some heavy elements' by next to nothing, and Bi's in Bi₂Se₃ by over half.", "The gradients are those of the magnetic state, whose order, uneven filling of the orbitals or slight distortion can give a site a gradient or an asymmetry that the structure's symmetry forbids. Where it makes a site's atoms differ, the largest is given. An NQR line leaves out the hyperfine field of that order, which would split it.", "The remaining notes are on the crystal's structure and ground state.", "r²SCAN puts the magnetic metals Cr, Fe and Co too low in energy beside many of their compounds, so one that has been made can seem unstable, most of all where that element is among its competing phases.", "r²SCAN can give a metal moments that are too large, or that the real one lacks, and can choose the wrong order."], "caution": "Some of these results are doubtful; see the notes after them.", "structure": {"cell": {"a": 8.67, "c": 5.869}, "sites": [["Zr", "4d", "1/3", "2/3", 0], ["Zr", "6g", 0.2582, 0, 0.25], ["Fe", "2b", 0, 0, 0], ["Sn", "6g", 0.6122, 0, 0.25]], "relaxed_in": "r²SCAN", "starting_structure": "a guess, made by putting other elements into a known structure and scaling its cell"}, "values": {"sites": {"Zr1": {"Vzz_1e21_V_per_m2": -0.78, "asymmetry": 0.0, "Vzz_axis": "along c (towards a neighbouring Zr)", "isotope": "91Zr", "quadrupole_coupling_size_MHz": 3.33, "highest_NQR_line_MHz": 0.999}, "Zr2": {"Vzz_1e21_V_per_m2": -1.69, "asymmetry": 0.52, "Vzz_axis": "at right angles to c", "isotope": "91Zr", "quadrupole_coupling_size_MHz": 7.18, "highest_NQR_line_MHz": 2.06}, "Fe": {"Vzz_1e21_V_per_m2": -3.16, "asymmetry": 0.0}, "Sn": {"Vzz_1e21_V_per_m2": -10.1, "asymmetry": 0.68}}}, "ground_state": {"method": "r²SCAN", "program": "dft", "energy_above_hull_meV_per_atom": 26, "magnetic_order": "ferromagnetic"}, "notes_on_the_results": {"notes": ["At Zr1, a coarser mesh of k-points changes the gradient by 15%.", "At Fe and Sn, a coarser mesh of k-points may change the gradient by up to a quarter, or by 0.04 × 10²¹ V/m² where it is small."]}, "run_times": {"this_property": ["r²SCAN single point with electric field gradients, 2 runs (18 atoms, spin-polarised): 76 s (324 k-points) and 2.4 min (704 k-points) on 16 vCPUs (Intel Xeon)."]}}